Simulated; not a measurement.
{"material": "amorphous Hf₈₇Ti₁₃ oxide", "family": "amorphous high-κ oxides", "design": {"base": "Hf", "second": "Ti", "second_percent": 13, "third": null, "third_percent": 0, "fourth": null, "fourth_percent": 0, "nitrogen": 0}, "nominal_atomic_percent": {"Hf": 29.0, "O": 66.67, "Ti": 4.33}, "method": "One cell of this glass, which learned potentials quenched from the melt and DFT then relaxed. One cell's values scatter about the glass's. Springs kept the hot anions from pairing. So fast a quench leaves more disorder than a real glass has, and the composition may really crystallise or unmix. VASP then calculated the cells in r²SCAN+rVV10 at one k-point, without spin. A cell counts as relaxed if no force is over 0.15 eV/Å. A learned potential proposes how the ions follow a strain or a field, and directions in which it slides are pinned. That can leave one cell's modulus a fifth too high. The moduli are Voigt's averages, an upper bound. Neighbours are counted within 1.32 times the cation's usual distance to its three nearest anions, and their means are over the cations. The mean bond length averages each kind of bond's median. The formation energy is from the elements' crystals and molecules, whose runs had their own cutoff and k-meshes, with no correction. The electrons' responses are plain r²SCAN's. The spectrum is of independent electrons on a finer mesh, with the empty bands raised by HSE06's shift. Tauc's line is fitted where α is 30,000 to 200,000 per cm, and no gap is given where it ends well below the cells' lowest transitions. The index is at 633 nm, from ε∞ in a finite field, with that spectrum's dispersion.", "check_against_measurements": {"summary": "Against measurements on dense films and bulk glasses of oxides and oxynitrides, this method's mean error, and its root-mean-square error in a change, were: density 1% low and 5% (45 cases); Young's modulus 18% low and 21% (29 cases); index 1% high and 3% (34 cases); dielectric constant κ 3% low and 37% (76 cases); Tauc gap 13% low and 23% (31 cases, and 1 with no value). Over amorphous materials of all sorts, they were 1% high and 2% for 50 bond lengths, and 1% high and 13% for 53 coordination numbers. No formation energy or thermal conductivity was compared.", "properties": {"density": {"bar": "met", "least_change_taken_as_resolved": "12%"}, "Young's modulus": {"bar": "missed, with an error in a change of 21% (23% among films), against a bar of 11% and 64% for predicting no change", "least_change_taken_as_resolved": "26%"}, "refractive index": {"bar": "missed, with an error in a change of 4.1% among films, against a bar of 3.5% and 19% for predicting no change", "least_change_taken_as_resolved": "7%"}, "dielectric constant κ": {"bar": "missed, with an error in a change of 37% (45% among films), against a bar of 15% and 90% for predicting no change", "least_change_taken_as_resolved": "57%"}, "Tauc gap": {"bar": "missed, with an error in a change of 23%, against a bar of 9% and 39% for predicting no change", "least_change_taken_as_resolved": "26%"}, "mean bond length": {"bar": "missed, with an error in a change of 2.7% among films, against a bar of 2% and 22% for predicting no change", "least_change_taken_as_resolved": "4%"}, "mean coordination number": {"bar": "missed, with an error in a change of 13% (15% among films), against a bar of 10% and 69% for predicting no change", "least_change_taken_as_resolved": "17%"}}}, "atoms_in_the_cell": {"Hf": 29, "O": 66, "Ti": 4}, "density_g_per_cm3": 9.416, "youngs_modulus_gpa": 179.024, "mean_coordination": 6.545, "mean_bond_length_angstrom": 2.107, "formation_energy_ev_per_atom": -3.698, "static_dielectric_constant": 22.681, "refractive_index": 2.187, "tauc_gap_ev": 4.118, "bulk_modulus_gpa": 162.864, "shear_modulus_gpa": 67.977, "electronic_dielectric_constant": 4.625, "hse06_gap_between_levels_at_gamma_ev": 4.155, "failures": [], "structure_from_the_learned_potential": {"cubic_cell_side_angstrom": 10.482, "positions_angstrom": {"Hf": [[7.203, 9.124, 4.068], [8.532, 2.294, 9.448], [4.598, 7.555, 9.586], [7.044, 9.739, 0.493], [7.077, 2.591, 4.173], [10.192, 4.237, 7.499], [2.161, 10.141, 0.459], [7.505, 7.702, 7.361], [4.858, 0.635, 2.664], [9.848, 8.21, 2.211], [0.309, 3.38, 4.423], [6.622, 0.426, 7.492], [4.457, 8.641, 6.064], [1.984, 6.553, 4.398], [4.243, 7.782, 2.736], [2.501, 0.251, 7.791], [9.504, 1.171, 1.931], [4.695, 2.237, 10.275], [10.124, 8.494, 5.46], [1.735, 6.389, 0.463], [0.995, 3.113, 0.075], [6.791, 4.688, 8.173], [4.291, 1.903, 5.633], [8.6, 5.722, 4.037], [9.741, 9.243, 9.326], [3.392, 3.686, 2.764], [3.257, 4.102, 7.875], [8.906, 5.899, 10.431], [1.877, 0.178, 4.033]], "O": [[4.392, 4.031, 6.028], [7.562, 4.147, 10.064], [9.534, 2.802, 0.674], [3.899, 0.121, 4.685], [8.78, 0.414, 10.39], [3.427, 0.606, 9.604], [1.143, 7.328, 6.157], [0.179, 4.944, 9.788], [8.534, 6.103, 8.357], [8.281, 3.482, 7.717], [2.786, 3.112, 9.547], [2.903, 8.676, 7.602], [6.211, 6.196, 9.564], [0.997, 10.301, 9.013], [1.078, 10.432, 5.976], [8.69, 0.915, 7.583], [2.105, 4.462, 1.27], [6.473, 1.585, 9.127], [1.051, 1.295, 1.066], [3.097, 6.036, 9.07], [8.776, 2.336, 5.15], [0.461, 9.31, 3.554], [5.937, 0.969, 0.998], [10.375, 6.484, 1.26], [6.566, 9.308, 6.102], [6.247, 1.962, 6.156], [3.046, 8.323, 4.437], [4.877, 6.688, 1.111], [6.444, 5.928, 6.636], [4.534, 0.157, 7.091], [4.196, 5.605, 3.551], [0.001, 2.604, 8.821], [2.828, 8.172, 0.078], [8.893, 10.105, 5.09], [3.591, 1.93, 1.565], [0.18, 1.439, 3.637], [6.468, 0.543, 3.933], [8.431, 9.877, 2.248], [3.726, 6.529, 6.088], [1.891, 4.59, 4.048], [5.084, 3.774, 8.745], [2.294, 7.013, 2.361], [5.788, 9.163, 2.356], [10.459, 6.954, 3.948], [4.994, 2.592, 3.708], [5.028, 3.861, 1.15], [7.955, 2.177, 2.518], [8.339, 7.449, 5.504], [7.518, 9.347, 8.769], [5.399, 7.922, 7.755], [2.523, 2.211, 4.119], [7.631, 5.623, 1.611], [0.392, 2.639, 6.346], [0.704, 7.426, 9.124], [8.134, 7.558, 3.082], [6.842, 4.678, 4.361], [9.605, 4.294, 3.148], [3.133, 9.884, 2.302], [8.581, 8.008, 0.193], [9.509, 8.61, 7.421], [0.357, 9.221, 0.743], [9.747, 4.898, 5.635], [1.568, 5.095, 7.33], [5.545, 7.688, 4.441], [2.92, 2.174, 7.103], [5.35, 9.183, 10.238]], "Ti": [[6.113, 5.28, 0.768], [1.883, 7.04, 7.837], [9.682, 1.086, 6.044], [5.119, 5.572, 5.249]]}}, "structure_relaxed_by_dft": {"cubic_cell_side_angstrom": 10.425, "positions_angstrom": {"Hf": [[7.172, 9.069, 4.039], [8.478, 2.272, 9.408], [4.576, 7.512, 9.523], [6.995, 9.684, 0.496], [7.047, 2.584, 4.147], [10.108, 4.252, 7.494], [2.157, 10.086, 0.448], [7.458, 7.658, 7.314], [4.845, 0.633, 2.649], [9.799, 8.155, 2.186], [0.293, 3.354, 4.422], [6.585, 0.421, 7.445], [4.42, 8.618, 6.018], [1.981, 6.493, 4.386], [4.189, 7.758, 2.698], [2.47, 0.273, 7.743], [9.468, 1.147, 1.93], [4.662, 2.225, 10.212], [10.067, 8.443, 5.423], [1.719, 6.343, 0.46], [0.983, 3.093, 0.08], [6.753, 4.645, 8.101], [4.27, 1.894, 5.596], [8.556, 5.691, 3.996], [9.679, 9.202, 9.27], [3.375, 3.655, 2.745], [3.24, 4.097, 7.822], [8.844, 5.871, 10.362], [1.886, 0.141, 4.017]], "O": [[4.394, 4.019, 5.998], [7.52, 4.118, 9.993], [9.479, 2.794, 0.683], [3.927, 0.089, 4.658], [8.734, 0.409, 10.347], [3.414, 0.606, 9.549], [1.131, 7.28, 6.128], [0.175, 4.921, 9.716], [8.523, 6.018, 8.262], [8.224, 3.428, 7.656], [2.762, 3.096, 9.482], [2.883, 8.639, 7.576], [6.235, 6.189, 9.503], [0.982, 10.261, 8.97], [1.098, 10.352, 5.96], [8.657, 0.881, 7.572], [2.098, 4.435, 1.262], [6.423, 1.578, 9.076], [1.055, 1.289, 1.082], [3.081, 6.002, 9.026], [8.738, 2.329, 5.134], [0.445, 9.265, 3.528], [5.921, 0.981, 0.994], [10.304, 6.424, 1.253], [6.539, 9.255, 6.074], [6.23, 1.96, 6.126], [2.99, 8.295, 4.417], [4.836, 6.644, 1.086], [6.408, 5.91, 6.59], [4.505, 0.168, 7.056], [4.147, 5.593, 3.525], [10.422, 2.596, 8.78], [2.81, 8.129, 0.084], [8.846, 10.054, 5.066], [3.559, 1.903, 1.557], [0.187, 1.422, 3.637], [6.452, 0.547, 3.918], [8.375, 9.815, 2.241], [3.684, 6.498, 6.05], [1.883, 4.537, 4.02], [5.053, 3.773, 8.726], [2.253, 6.98, 2.349], [5.76, 9.114, 2.331], [10.404, 6.908, 3.924], [4.977, 2.581, 3.676], [4.983, 3.84, 1.16], [7.914, 2.157, 2.496], [8.28, 7.416, 5.448], [7.466, 9.284, 8.733], [5.366, 7.883, 7.702], [2.542, 2.159, 4.116], [7.587, 5.578, 1.609], [0.39, 2.613, 6.339], [0.682, 7.395, 9.08], [8.083, 7.505, 3.04], [6.786, 4.667, 4.325], [9.558, 4.258, 3.119], [3.125, 9.81, 2.288], [8.533, 7.96, 0.189], [9.449, 8.554, 7.373], [0.352, 9.179, 0.738], [9.679, 4.875, 5.606], [1.552, 5.065, 7.28], [5.491, 7.655, 4.409], [2.904, 2.179, 7.058], [5.291, 9.148, 10.184]], "Ti": [[6.076, 5.241, 0.754], [1.868, 7.013, 7.793], [9.646, 1.083, 6.033], [5.101, 5.558, 5.2]]}}, "run_times": ["melt and quench on the learned potential PET-MAD-S 1.6 (with VASP's single points, to correct its pressure), 6 runs (99 to 102 atoms): 4,747 to 11,078 s each on 4 vCPUs (AMD EPYC).", "r²SCAN+rVV10 relaxation in VASP, 6 runs (99 to 102 atoms): 330 to 897 s each on 16 vCPUs (AMD EPYC, Intel Xeon).", "r²SCAN response to a field in VASP, 4 runs (99 to 102 atoms): 1,627 to 2,556 s each on 16 vCPUs (AMD EPYC).", "r²SCAN+rVV10 force constants in VASP, 4 runs (99 to 102 atoms): 710 to 2,202 s each on 16 vCPUs (AMD EPYC, Intel Xeon).", "r²SCAN+rVV10 elastic constants in VASP, 6 runs (99 to 102 atoms): 1,058 to 2,728 s each on 16 vCPUs (AMD EPYC, Intel Xeon).", "HSE06 levels in VASP, 4 runs (99 to 102 atoms): 176 to 468 s each on 16 vCPUs (AMD EPYC, Intel Xeon).", "r²SCAN optical spectrum in VASP, 4 runs (99 to 102 atoms): 603 to 1,171 s each on 16 vCPUs (AMD EPYC, Intel Xeon)."]}